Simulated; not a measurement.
{"formula": "Sr3Cu2IrO9", "space_group": "P-3m1", "property": "orbital make-up of the electronic states", "method": {"name": "r²SCAN, with Löwdin's projections of the states", "program": "our DFT code", "known_error": "In our tests on 61 crystals, our DFT code and VASP agreed within 0.05 eV on a centre and 1 point on a share nine times in ten, but another choice of orbitals often changes a share by 10 to 60% of itself, and typically moves a centre by 0.1 eV, or by 0.3 for an early metal's d and 0.7 for a metal's p."}, "notes": ["Our DFT code projects the states on free atoms' orbitals, made orthogonal by Löwdin's method, and our own script averages over energy, so counts and shares are approximate.", "A shell's centre is the mean energy of the middle 80% of its filled states, over all its element's atoms, and its marks are the means around their 10% and 90% points. Its count includes its share of the bonds, so a formally empty shell has one too.", "What a shell has below the lowest energy that is counted, as in the 2s bands of N, O and F, is left out, so its count can be short.", "Energies are from the Fermi level, and states are counted down to −12 eV. A shell may have gaps between its marks, so its centre is a mean and needn't be a level. Weight in a distant band can pull a mark far out, and the centre too.", "Densities of states are of both spins, and are converged to about 5%, except beside narrow peaks and in dips. Those at the Fermi level are averaged over about 0.1 eV, so beside a steep edge they take in its tail.", "The rest of the states lies in shells that aren't named, such as most elements' outer s, or in no orbital, as between the atoms. Most metals' empty p shells aren't projected on, so their neighbours' counts and shares take in part of that weight.", "The empty d shell of Sr is projected on for the shares, and not for the counts.", "The d shell of Sr is wide enough to take in part of the neighbours' states, so its weight at the Fermi level can be too high.", "These states are calculated without spin–orbit coupling, which would split Ir 5d.", "The remaining notes are on the crystal's structure and ground state.", "Without a U, r²SCAN can turn an insulating oxide or halide with moments into a metal.", "The magnetic orders were compared without spin–orbit coupling, which is strong on Ir, and can change which is lowest.", "r²SCAN can give a metal moments that are too large, or that the real one lacks, and can choose the wrong order."], "caution": "The crystal's structure or ground state is in some doubt; see the notes after the results.", "structure": {"cell": {"a": 5.489, "c": 6.781}, "sites": [["Sr", "1a", 0, 0, 0], ["Sr", "2d", "1/3", "2/3", 0.3208], ["Cu", "2d", "1/3", "2/3", 0.8437], ["Ir", "1b", 0, 0, 0.5], ["O", "3e", 0.5, 0, 0], ["O", "6i", 0.165, 0.835, 0.6628]], "relaxed_in": "r²SCAN", "starting_structure": "a calculated one from the Alexandria database"}, "values": {"filled_shells": {"Cu 3d": {"electrons_per_atom": 8.9, "centre_eV": -3.67, "lower_mark_eV": -5.6, "upper_mark_eV": -1.3}, "Ir 5d": {"electrons_per_atom": 6.0, "centre_eV": -5.29, "lower_mark_eV": -7.2, "upper_mark_eV": -0.4}, "O 2p": {"electrons_per_atom": 5.1, "centre_eV": -2.79, "lower_mark_eV": -6.2, "upper_mark_eV": -0.8}}, "states_at_the_fermi_level_per_eV_per_atom": 0.17, "mean_states_per_eV_per_atom_in_ranges_from_the_fermi_level": {"−1.5 to 0 eV": 0.86, "−0.3 to 0 eV": 0.37, "0 to 0.3 eV": 0.12, "0 to 1.5 eV": 0.31}, "shares_at_the_fermi_level_percent": {"O 2p": 57, "Ir 5d": 27, "Cu 3d": 10, "Sr 4d": 2, "the rest": 3}, "states_at_the_fermi_level_per_eV_per_atom_of_its_element": {"Sr 4d": 0.02, "Cu 3d": 0.13, "Ir 5d": 0.7, "O 2p": 0.17}}, "ground_state": {"method": "r²SCAN", "program": "our DFT code", "energy_above_hull_meV_per_atom": 52, "magnetic_order": "antiferromagnetic", "kind_of_order_is_decided_in_this_method": false}, "notes_on_the_results": {"notes": ["Within 1.5 eV of the Fermi level the density of states, per eV and atom and averaged over about 0.1 eV, is highest (1.66) at −1.30 eV. It stays above half of that from −1.98 to −0.83 eV, which reaches beyond those 1.5 eV. Within 1.5 eV of the Fermi level it is lowest (0.039) at the upper end of that range.", "The remaining notes are on the crystal's structure and ground state.", "The magnetic order is undecided, since the lowest states are too close to rank with confidence."]}, "run_times": {"this_property": ["Our DFT code, r²SCAN single point with density of states, 2 runs (30 atoms, 192 k-points, 980-point k-mesh for the density of states, spin-polarised): 52 to 63 s each on 16 vCPUs (AMD EPYC).", "Of these, the runs added for the analysis of the shells (methods run: r²SCAN) used 17 vCPU-minutes.", "Of these, the runs added for the analysis of the Fermi level (methods run: r²SCAN) used 14 vCPU-minutes.", "A calculation may also rest on runs that weren't added for it."]}}